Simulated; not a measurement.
{"title": "PH₃(g) → PH₂* + H*, at the two atoms of one dimer (bare Si and bare Si) on Si₀.₅Ge₀.₅(001)-2×1", "sort": "dissociative adsorption", "process": "epitaxy on Si₀.₅Ge₀.₅ from the vapour, or its doping, pretreatment or contamination", "equation": "PH₃(g) → PH₂* + H*", "surface": "Si₀.₅Ge₀.₅(001)-2×1: rows of dimers, eight to a cell. It is clean. The site is the two atoms of one dimer (Si and Si), which are bare. In the equation, * marks a group on the surface.", "molecules": ["phosphine"], "series": [{"series": "dissociative adsorption, as the crystal changes (reaction: PH₃(g) → PH₂* + H*; face: (001)-2×1; cover of the other sites: none; site: the two atoms of one dimer)", "what_changes": "the crystal", "here": "Si₀.₅Ge₀.₅, at the two atoms of one dimer (bare Si and bare Si)"}, {"series": "dissociative adsorption, as the strain changes (reaction: PH₃(g) → PH₂* + H*; crystal: Si₀.₅Ge₀.₅; face: (001)-2×1; cover of the other sites: none; at the two atoms of one dimer (bare Si and bare Si))", "what_changes": "the strain", "here": "none"}, {"series": "dissociative adsorption, as the reaction changes (crystal: Si₀.₅Ge₀.₅; face: (001)-2×1; cover of the other sites: none; at the two atoms of one dimer (bare Si and bare Si))", "what_changes": "the reaction", "here": "PH₃(g) → PH₂* + H*"}], "method": {"slab": "The slab has 7 atomic layers, and was built at the weighted mean of the r²SCAN+rVV10 lattice constants of Si and Ge. Its atoms are in one fixed random arrangement, apart from the site's, and other arrangements would give other values. Its lowest two layers are held, as is the underside's ending of H. The top's reconstruction and cover were chosen, and weren't tested against others. For this record DFT relaxed all but the 64 held atoms of the slab's 144 (Ge₅₅Si₅₇H₃₂), in a periodic cell of 15.69 by 15.69 Å at 90° (2.46 nm²) that is 25 Å high.", "dft": "Plane-wave PAW DFT in our DFT code, with a cutoff of 510 eV (around which the plane waves fade out), the single k-point (0.25, 0.25), Gaussian smearing of 0.02 eV and a dipole correction. Each gas is one molecule in a box, at the same cutoff. Structures were converged on r²SCAN+rVV10's own forces, to 0.03 eV/Å unless a doubt says otherwise, by our optimiser, in which a learned potential only chooses the next point. Each energy is then a single point with a search for lower electronic states, magnetic ones included. The values in HSE06-D3(BJ), rev-vdW-DF2 and RPBE are such single points on r²SCAN+rVV10's structures, and not those methods' own minima or saddles. RPBE has no dispersion term, so can put a state that dispersion binds, as it does a large adsorbed molecule, far too high.", "search": "Paths were searched with the potential PET-MAD (PET-MAD-S 1.6, learned from r²SCAN without spin), with D3(BJ) added. From 2 choices of reacting atoms it relaxed 222 poses with the bonds half made, tried to climb from 21 of them to saddles, and drove the bonds from 20 other starts, and found 29 paths, repeats included. Some of those tries were on this slab with its other bare atoms of group IV capped by H, since the potential can let them catch the fragments. A saddle from there was only a first guess on the bare slab. 3 of the lowest paths were then tried in DFT. The record gives one that runs downhill from the gas if there is one, and otherwise the lowest, preferring those without side reactions. Each saddle has a negative curvature in DFT, and was followed down on both sides. A lower path, or another reaction altogether, may exist. Any barrier between the gas and the path's start wasn't searched for in DFT.", "zero_point_terms": "They are harmonic, from the vibrations of 10 atoms at and around the reacting bonds, with all the others held. Each is for r²SCAN+rVV10's own states, and needn't suit a method whose value is between others. ", "warnings": "The optimiser's points go through the program's interface for dynamics, which can warn of a trajectory's energy whenever the search jumps to an unrelated structure. A real change of electronic state at a given structure shows against its single point, and is then listed as a doubt."}, "known_errors": ["This sort of step missed our check against measurements. Against 3 measured activation energies of hydrides' and HCl's sticking on Si(001) and Ge(001), with zero-point terms added and the lowest of our mechanisms for each, r²SCAN+rVV10 was off by 0.33 eV on average (98% of their mean size), and too low in each. On the same structures the error was 0.26 eV (77%) in HSE06-D3(BJ), 0.21 eV (62%) in rev-vdW-DF2, 0.19 eV (57%) in RPBE. An apparent activation energy of sticking is only a rough measure of the saddle's energy from the gas.", "In 94 random steps of this kind, a second search with two to four times the tries found a path more than 0.1 eV lower, or one with no barrier, in 6, where barriers averaged 1.0 eV. Six slower ones hadn't ended, and neither search can find a mechanism that wasn't among its routes.", "On our structures, mostly of non-metals, VASP's single points repeated 133 of r²SCAN+rVV10's barriers to 0.008 eV on average (1% of their mean size), and 159 reaction energies to 0.012 eV (1%). A finer k-mesh moved such values by under 0.01 eV on average (under 1%), and by 0.17 eV at most.", "Energies are electronic ones, extrapolated to no smearing, with no zero-point, thermal or entropy terms and no spin–orbit coupling. They hold for this slab and coverage, and the slab's size wasn't varied for this case."], "reacting_bonds": {"site_and_mechanism": "PH₂ goes to a surface Si atom and H to the other", "bonds_to_form": ["P145–Si12", "H146–Si11"], "bonds_to_break": ["P145–H146"]}, "outcome": "One saddle was found on the path.", "values": [{"quantity": "barrier", "definition": "The energy of the saddle less that of the adsorbed complex. The path itself starts 0.17 eV above the latter, and no barrier between those two was calculated.", "eV": {"r²SCAN+rVV10": 0.84, "HSE06-D3(BJ)": 0.92, "rev-vdW-DF2": 0.84, "RPBE": 0.8}, "agreement": "The slab's 3 methods with dispersion span 0.08 eV, or 10% of r²SCAN+rVV10's value.", "zero_point_term_to_add_eV": {"r²SCAN+rVV10": -0.1}}, {"quantity": "saddle's energy from the gas", "definition": "The energy of the saddle less that of the reactants apart. It's negative where the saddle lies below the gas's level.", "eV": {"r²SCAN+rVV10": -0.53, "HSE06-D3(BJ)": -0.56, "rev-vdW-DF2": -0.35, "RPBE": 0.05}, "agreement": "The slab's 3 methods with dispersion agree on the sign, and span 0.21 eV, or 40% of r²SCAN+rVV10's value. RPBE, without dispersion, has the opposite sign to r²SCAN+rVV10.", "zero_point_term_to_add_eV": {"r²SCAN+rVV10": 0.0}}, {"quantity": "reverse barrier", "definition": "The energy of the saddle less that of the path's end.", "eV": {"r²SCAN+rVV10": 1.79, "HSE06-D3(BJ)": 1.79, "rev-vdW-DF2": 1.69, "RPBE": 1.71}, "agreement": "The slab's 3 methods with dispersion span 0.10 eV, or 6% of r²SCAN+rVV10's value.", "zero_point_term_to_add_eV": {"r²SCAN+rVV10": -0.06}}, {"quantity": "adsorption energy", "definition": "The energy of the adsorbed complex less that of the reactants apart. It's negative where the gas binds, before it reacts. Only places near the reacting sites were searched.", "eV": {"r²SCAN+rVV10": -1.37, "HSE06-D3(BJ)": -1.48, "rev-vdW-DF2": -1.18, "RPBE": -0.74}, "agreement": "The slab's 3 methods with dispersion agree on the sign, and span 0.30 eV, or 22% of r²SCAN+rVV10's value. RPBE, without dispersion, has the same sign as r²SCAN+rVV10.", "zero_point_term_to_add_eV": {"r²SCAN+rVV10": 0.09}}, {"quantity": "reaction energy", "definition": "The energy of the path's end less that of the reactants apart. It's negative where the step releases energy. The product is the minimum in which this path ends, and may not be the lowest.", "eV": {"r²SCAN+rVV10": -2.32, "HSE06-D3(BJ)": -2.34, "rev-vdW-DF2": -2.03, "RPBE": -1.66}, "agreement": "The slab's 3 methods with dispersion agree on the sign, and span 0.31 eV, or 13% of r²SCAN+rVV10's value. RPBE, without dispersion, has the same sign as r²SCAN+rVV10.", "zero_point_term_to_add_eV": {"r²SCAN+rVV10": 0.06}}], "rate_constants": {"about": "log₁₀ of rates in s⁻¹ over one saddle at one site, by harmonic transition-state theory. Each takes its method's energies, and r²SCAN+rVV10's quantum vibrations of the atoms that the zero-point terms cover, with those under 50 cm⁻¹ raised to that. The spread is that of the methods with dispersion. It isn't the whole error, since tunnelling, other paths, anharmonic motion and the other atoms' entropy are left out. None is given where a barrier is too low for the theory, or from a molecule that the method binds by under 3kT. They haven't been checked against measurements, and aren't rates of growth or etching.", "tables": [{"of": "From the gas over the saddle. It's for a free site and an ideal gas at 1 Torr, and holds while adsorbed molecules mostly desorb again. None is given where they would mostly fill the site.", "rates": [{"celsius": 400, "log10_per_second": {"r²SCAN+rVV10": null, "HSE06-D3(BJ)": null, "rev-vdW-DF2": 4.5, "RPBE": 1.5}}, {"celsius": 600, "log10_per_second": {"r²SCAN+rVV10": null, "HSE06-D3(BJ)": null, "rev-vdW-DF2": 4.0, "RPBE": 1.7}}, {"celsius": 800, "log10_per_second": {"r²SCAN+rVV10": 4.6, "HSE06-D3(BJ)": 4.7, "rev-vdW-DF2": 3.8, "RPBE": 1.9}, "spread_in_decades": 0.9}, {"celsius": 1000, "log10_per_second": {"r²SCAN+rVV10": 4.4, "HSE06-D3(BJ)": 4.5, "rev-vdW-DF2": 3.6, "RPBE": 2.0}, "spread_in_decades": 0.9}]}, {"of": "From the adsorbed complex over the saddle. The molecule can desorb instead, so this doesn't rank gases by how readily they react. ", "rates": [{"celsius": 400, "log10_per_second": {"r²SCAN+rVV10": 6.7, "HSE06-D3(BJ)": 6.1, "rev-vdW-DF2": 6.7, "RPBE": 7.0}, "spread_in_decades": 0.6}, {"celsius": 600, "log10_per_second": {"r²SCAN+rVV10": 8.0, "HSE06-D3(BJ)": 7.6, "rev-vdW-DF2": 8.1, "RPBE": 8.3}, "spread_in_decades": 0.5}, {"celsius": 800, "log10_per_second": {"r²SCAN+rVV10": 8.9, "HSE06-D3(BJ)": 8.5, "rev-vdW-DF2": 8.9, "RPBE": 9.1}, "spread_in_decades": 0.4}, {"celsius": 1000, "log10_per_second": {"r²SCAN+rVV10": 9.4, "HSE06-D3(BJ)": 9.1, "rev-vdW-DF2": 9.5, "RPBE": 9.6}, "spread_in_decades": 0.4}]}, {"of": "Backwards from the path's end over the saddle.", "rates": [{"celsius": 400, "log10_per_second": {"r²SCAN+rVV10": -0.3, "HSE06-D3(BJ)": -0.2, "rev-vdW-DF2": 0.5, "RPBE": 0.4}, "spread_in_decades": 0.8}, {"celsius": 600, "log10_per_second": {"r²SCAN+rVV10": 2.7, "HSE06-D3(BJ)": 2.8, "rev-vdW-DF2": 3.3, "RPBE": 3.2}, "spread_in_decades": 0.6}, {"celsius": 800, "log10_per_second": {"r²SCAN+rVV10": 4.6, "HSE06-D3(BJ)": 4.7, "rev-vdW-DF2": 5.1, "RPBE": 5.0}, "spread_in_decades": 0.5}, {"celsius": 1000, "log10_per_second": {"r²SCAN+rVV10": 5.9, "HSE06-D3(BJ)": 6.0, "rev-vdW-DF2": 6.4, "RPBE": 6.3}, "spread_in_decades": 0.5}]}]}, "notes": ["A separate search over sites and conformers found no product of this equation alone that lies more than 0.05 eV below this path's.", "Some of this surface's bare mixed dimers have Si up, as a row's tilts were started alternating. ", "HSE06-D3(BJ)'s values are less sure, since the program warned of the surface before the step, the saddle and the path's end (dispersion reference change)."], "states": {"about": "All of these are r²SCAN+rVV10's, unless a key names another method. An atom's number is its place in the cell, and a bonded neighbour is any atom within about 1.3 times the sum of the covalent radii, which at a saddle can be a mere contact. Energies count from the surface before the step, with any arriving gas far away. An imaginary wavenumber is from DFT's curvature along a direction that the optimiser's model gave, so its size is a lower limit. Stiff vibrations are the harmonic ones above 1300 cm⁻¹, of the atoms around the reacting bonds alone. Bader's charges are left out where their basins were doubtful, and on a slab with covalent bonds between like atoms, where their signs can mislead. Löwdin's are on another scale, and are too positive by the electrons that their orbitals miss, as their mean shows. A slab's gap and edges are those of the whole thin slab at its k-points, surface states and underside included, so they aren't the material's own. Those points omit Γ, so they can overstate even the slab's gap, and serve only to compare states. Where a molecule has no bound empty level, its LUMO is a state of its box. The dipole is the whole cell's, and is positive where its positive end is on top.", "in_order": [{"state": "the surface before the step", "is": "a minimum", "bonded_neighbours_Å": {"Si11": "Si12 2.33, Si27 2.39, Ge23 2.43", "Si12": "Si11 2.33, Ge24 2.37, Ge28 2.38"}, "loewdin_charges_e": {"Si11": -0.11, "Si12": 0.26, "mean of all atoms": 0.03}, "gap_eV": {"r²SCAN+rVV10": 0.61, "HSE06-D3(BJ)": 0.98}, "band_edges_from_the_vacuum_eV": {"r²SCAN+rVV10": {"highest_filled": -5.25, "lowest_empty": -4.64}, "HSE06-D3(BJ)": {"highest_filled": -5.38, "lowest_empty": -4.4}}, "dipole_e_Å": -0.26}, {"state": "the arriving gas", "is": "a molecule of PH₃", "lengths_Å": {"P145–H146": 1.42}, "stiff_vibrations_per_cm": [2395, 2403, 2405], "bonded_neighbours_Å": {"P145": "H146 1.42, H147 1.42, H148 1.42", "H146": "P145 1.42"}, "loewdin_charges_e": {"P145": 0.06, "H146": 0.04, "mean of all atoms": 0.05}, "homo_lumo_gap_eV": {"r²SCAN+rVV10": 6.77, "HSE06-D3(BJ)": 6.92}}, {"state": "the adsorbed complex", "is": "a minimum off the path, the lowest that was found with the gas whole, which may lie at another site", "energy_eV": -1.37, "lengths_Å": {"P145–H146": 1.41, "P145–Si15": 2.28, "P145–Si27": 3.62}, "stiff_vibrations_per_cm": [2385, 2453, 2467], "bonded_neighbours_Å": {"Si15": "P145 2.28, Si31 2.36, Si27 2.36, Ge16 2.52", "Si27": "Si43 2.35, Si15 2.36, Si11 2.39, Ge42 2.44", "P145": "H148 1.41, H146 1.41, H147 1.41, Si15 2.28", "H146": "P145 1.41"}, "loewdin_charges_e": {"Si15": 0.09, "Si27": 0.06, "P145": 0.47, "H146": 0.08, "mean of all atoms": 0.04}, "gap_eV": {"r²SCAN+rVV10": 0.62, "HSE06-D3(BJ)": 0.98}, "dipole_e_Å": 0.24, "other_bonds_since_the_reactants": "Si15–P145 formed"}, {"state": "the path's start", "is": "a minimum", "energy_eV": -1.21, "lengths_Å": {"P145–Si12": 2.29, "H146–Si11": 4.07, "P145–H146": 1.41}}, {"state": "the saddle", "is": "a saddle", "energy_eV": -0.53, "lengths_Å": {"P145–Si12": 2.28, "H146–Si11": 2.04, "P145–H146": 1.57}, "angles_deg": {"H146–P145–Si12": 88, "P145–H146–Si11": 115}, "imaginary_wavenumber_per_cm": 907, "stiff_vibrations_per_cm": [1503, 2299, 2448], "bonded_neighbours_Å": {"Si11": "Si27 2.38, Si12 2.42, Ge23 2.42", "Si12": "P145 2.28, Ge24 2.39, Ge28 2.39, Si11 2.42", "P145": "H147 1.41, H148 1.43, H146 1.57, Si12 2.28", "H146": "P145 1.57"}, "loewdin_charges_e": {"Si11": -0.11, "Si12": 0.13, "P145": 0.29, "H146": 0.06, "mean of all atoms": 0.04}, "gap_eV": {"r²SCAN+rVV10": 0.62, "HSE06-D3(BJ)": 0.98}, "dipole_e_Å": 0.13}, {"state": "the path's end", "is": "a minimum", "energy_eV": -2.32, "lengths_Å": {"P145–Si12": 2.27, "H146–Si11": 1.49, "P145–H146": 3.76}, "stiff_vibrations_per_cm": [2162, 2345, 2362], "bonded_neighbours_Å": {"Si11": "H146 1.49, Si27 2.37, Si12 2.40, Ge23 2.41", "Si12": "P145 2.27, Si11 2.40, Ge28 2.40, Ge24 2.40", "P145": "H147 1.42, H148 1.42, Si12 2.27", "H146": "Si11 1.49"}, "loewdin_charges_e": {"Si11": 0.19, "Si12": 0.18, "P145": -0.01, "H146": -0.04, "mean of all atoms": 0.03}, "gap_eV": {"r²SCAN+rVV10": 0.65, "HSE06-D3(BJ)": 1.01}, "dipole_e_Å": -0.22}]}, "structures": {"about": "Positions in Å of the reacting groups and the atoms that hold them, with the vacuum along +z. The slab is periodic in its plane, so two bonded atoms may be printed a cell apart. The minima and saddles are r²SCAN+rVV10's.", "the path's start": "Si11 8.55 7.96 15.53; Si12 10.90 7.89 14.93; Ge23 7.99 6.08 14.07; Ge24 11.67 5.80 13.99; Si27 8.03 9.72 13.97; Ge28 11.67 9.91 13.87; P145 12.01 7.97 16.93; H146 11.76 9.08 17.77; H147 11.80 6.89 17.80; H148 13.42 7.99 16.82", "the saddle": "Si11 8.63 7.95 15.34; Si12 11.02 7.89 14.96; Ge23 7.95 6.01 14.05; Ge24 11.69 5.80 14.03; Si27 8.01 9.77 13.94; Ge28 11.69 9.92 13.89; P145 11.03 8.16 17.22; H146 9.48 8.46 17.13; H147 10.93 6.87 17.77; H148 12.14 8.67 17.95", "the path's end": "Si11 8.71 7.95 15.17; Si12 11.12 7.89 15.16; Ge23 7.97 5.97 14.01; Ge24 11.68 5.85 14.03; Si27 8.01 9.82 13.90; Ge28 11.67 9.86 13.91; P145 11.84 8.14 17.30; H146 8.16 7.99 16.56; H147 11.71 6.76 17.61; H148 13.21 8.02 16.93"}, "run_times": ["relaxations with the learned potential PET-MAD and D3(BJ) (144 atoms): 49 s on 8 vCPUs (AMD EPYC).", "r²SCAN+rVV10 relaxation in our DFT code, with the learned potential PET-MAD choosing the steps, 12 runs (144 to 148 atoms): 102 to 484 s each on 16 vCPUs (AMD EPYC, Intel Xeon).", "r²SCAN+rVV10 single point in our DFT code, with a search for lower electronic states, 15 runs (144 to 148 atoms): 241 to 865 s each on 16 vCPUs (AMD EPYC, Intel Xeon).", "search for the step's paths with the learned potential PET-MAD and D3(BJ), 2 runs (148 to 162 atoms): 3,205 to 5,513 s each on 16 vCPUs (AMD EPYC, Intel Xeon).", "r²SCAN+rVV10 relaxation of a molecule in our DFT code, with the learned potential PET-MAD choosing the steps, 2 runs (4 atoms): 12 to 22 s each on 8 vCPUs (AMD EPYC).", "r²SCAN+rVV10 single point of a molecule in our DFT code, with a search for lower electronic states (4 atoms): 16 s on 8 vCPUs (AMD EPYC).", "r²SCAN+rVV10 search for saddles and their ends in our DFT code, with the learned potential PET-MAD choosing the steps (148 atoms): 1,605 s on 16 vCPUs (AMD EPYC).", "rev-vdW-DF2 single point of a molecule in our DFT code, with a search for lower electronic states (4 atoms): 9 s on 8 vCPUs (AMD EPYC).", "RPBE single point of a molecule in our DFT code, with a search for lower electronic states (4 atoms): 6 s on 8 vCPUs (AMD EPYC).", "HSE06-D3(BJ) single point of a molecule in our DFT code, with a search for lower electronic states (4 atoms): 10 s on 8 vCPUs (AMD EPYC).", "rev-vdW-DF2 single point in our DFT code, with a search for lower electronic states (144 atoms): 147 s on 16 vCPUs (AMD EPYC).", "RPBE single point in our DFT code, with a search for lower electronic states (144 atoms): 128 s on 16 vCPUs (AMD EPYC).", "HSE06-D3(BJ) single point in our DFT code, with a search for lower electronic states (144 atoms): 27 s on one H200.", "rev-vdW-DF2 single points on 3 structures in our DFT code, with a search for lower electronic states (148 atoms): 478 s on 16 vCPUs (AMD EPYC).", "RPBE single points on 3 structures in our DFT code, with a search for lower electronic states (148 atoms): 346 s on 16 vCPUs (AMD EPYC).", "HSE06-D3(BJ) single points on 3 structures in our DFT code, with a search for lower electronic states (148 atoms): 95 s on one H200.", "r²SCAN+rVV10 force constants by finite differences in our DFT code, 4 runs (144 to 148 atoms): 920 to 1,770 s each on 16 vCPUs (AMD EPYC, Intel Xeon).", "r²SCAN+rVV10 force constants by finite differences in our DFT code (4 atoms): 36 s on 8 vCPUs (AMD EPYC).", "search for the lowest product with the learned potential PET-MAD and D3(BJ) (148 atoms): 255 s on 16 vCPUs (Intel Xeon)."]}